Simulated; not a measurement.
{"material": "amorphous SiO₂/largely crystalline HfO₂ with an oxide layer of 75% Ga and 25% Ti", "family": "dipole layers between amorphous silica and largely crystalline hafnia", "design": {"dopant": "Ga", "codopant": "Ti", "share": 25}, "added_cations_1e14_per_cm2": {"Ga": 5.44, "Ti": 1.81}, "method": "Learned potentials made this structure. NEP89 quenched the two films, and PET-MAD relaxed them, and then, with every mass set to 25 u, melted the middle of the stack at 5000 K, held it at 3200 K for 4.5 ps, cooled it to 1400 K in 9 ps and then to 100 K, and relaxed it. r²SCAN at 500 eV (PAW, Γ point, dipole correction) then relaxed it for up to 12 steps, towards 0.12 eV/Å. Atoms tagged 0 stayed where the potentials put them, and those tagged 2 moved as one body. The undoped stacks' and crystalline oxides' values were calculated beforehand in the DFT code, with the same PAW files. A threshold shift is the vacuum step of a blank, which is the same stack with a layer of HfO₂, less this stack's.", "check_against_measurements": "This method missed its check: for six elements, differences between mean shifts were 0.32 V off, where 0.25 was allowed and predicting no change gives 0.44. That supports a large change's direction, and not its size. The other quantities are unchecked. No measured shift was compared for Ga. Measured with Ti alone, in other stacks: about +0.25 V for 1 nm of its oxide (Maeng et al., Applied Physics Letters 96, 082905, 2010).", "limits": "There is no silicon channel, gate metal or fixed charge, and the layer was put at the interface by hand. The potentials have no explicit long-range electrostatics. PET-MAD's energies favour large dipoles more than r²SCAN's do, so it probably exaggerates differences between layers. The slab's free faces can set its gap. The melt's height is fixed by an assumed volume for each oxide, which the added thickness mostly repeats.", "note": "This is one small glass. Its step scatters from glass to glass by 0.6 to 1.2 V, depending on the layer, so only the mean of many is a prediction. A state's shares are as the DFT code divides it among the atoms, and another division would give other shares.", "zero_of_the_shifts": "The blank only adds HfO₂ to HfO₂, which should shift nothing, yet its vacuum step lies 0.26 ± 0.05 V from that of the stack with no layer, for an unknown cause. So the zero of these shifts is unsure by about that much, and those from the blank were mostly more negative than the measured ones.", "threshold_shift_of_all_cells_V": {"mean": 0.077, "standard_error": 0.066, "cells": 128, "mean_from_the_stack_with_no_layer": 0.342}, "r2SCAN": {"vacuum_step_hafnia_less_silica_eV": -2.626, "slab_gap_eV": 3.857, "highest_filled_state_shares": {"O": 0.96, "Si": 0.03, "Hf": 0.0, "Ti": 0.0, "Ga": 0.0}, "lowest_empty_state_shares": {"O": 0.4, "Si": 0.0, "Hf": 0.55, "Ti": 0.03, "Ga": 0.01}, "threshold_shift_V": 1.26, "largest_force_left_eV_per_angstrom": 0.118, "dopants": {"Ga": {"effective_coordination_number": 3.97, "oxygen_bond_angstrom": 1.856, "share_of_its_oxygens_on_Si": 0.52, "share_of_its_oxygens_on_Hf": 0.52}, "Ti": {"effective_coordination_number": 4.02, "oxygen_bond_angstrom": 1.837, "share_of_its_oxygens_on_Si": 0.25, "share_of_its_oxygens_on_Hf": 0.5}}, "Si_O_Si_bridges": 41, "oxygens_on_one_Si": 14, "O_O_bonds": 0}, "structure_from_the_learned_potentials": {"cell_angstrom": [10.5, 10.5, 29.0], "elements": "O O O O O Si Si O Si Si Si Si O O O O O O Si O O O Si O Si Si O Si Si O O O O O O Si O O O O Si O O O O Si Si Si O O O Si Si Si O O O O O O O Si O O O Si O O Si Si O O Hf O O O Hf Hf O O O O Hf O O Hf O O Hf O Hf O O O Hf O O O O O Hf Hf O O O O O O O Hf O O O O O O O Hf Hf Hf Hf O O O O O Hf O O Hf Hf O O Hf Hf O O Hf Hf O Hf Hf O O Ti Ga O O O O Ga O Ga Ga O O Ga O Ti O Ga O O O O", "tags": "000111011101001011000011101100111010001100010100101011000010011110001111122112112121112111222211122221122222211211121122211122222212112112111221111111111111111111111", "positions_angstrom": [[0.65, 7.372, 8.809], [7.923, 1.244, 9.037], [8.606, 9.774, 6.024], [7.422, 9.484, 16.398], [3.019, 0.324, 11.182], [7.934, 6.755, 10.198], [7.054, 9.508, 6.467], [6.753, 7.058, 11.281], [8.256, 2.795, 9.414], [6.642, 7.275, 12.894], [3.577, 5.791, 7.399], [2.767, 4.051, 14.994], [9.646, 9.429, 8.332], [1.666, 3.479, 5.472], [8.987, 7.98, 10.305], [0.365, 2.667, 7.57], [10.336, 3.848, 12.232], [0.854, 5.684, 10.602], [6.63, 6.561, 7.202], [2.725, 1.775, 7.094], [2.504, 6.864, 6.8], [7.392, 6.573, 8.647], [3.14, 3.764, 11.879], [0.518, 1.177, 11.482], [6.019, 2.715, 11.755], [6.426, 0.661, 8.775], [5.311, 0.305, 9.846], [0.38, 2.757, 11.16], [10.016, 9.482, 6.764], [9.395, 3.806, 5.7], [9.768, 2.882, 9.975], [8.78, 5.489, 10.792], [4.853, 9.196, 11.975], [0.58, 0.2, 6.581], [4.588, 3.329, 11.33], [1.262, 1.297, 7.584], [8.175, 3.65, 8.013], [7.003, 2.709, 5.773], [7.088, 3.066, 10.558], [2.966, 7.547, 10.522], [0.353, 3.848, 6.424], [1.536, 0.612, 9.012], [5.041, 6.431, 7.491], [5.604, 1.168, 12.106], [3.737, 4.37, 6.654], [2.323, 8.476, 14.975], [5.783, 1.675, 6.082], [3.136, 2.977, 6.088], [6.579, 3.209, 13.193], [4.432, 2.27, 5.355], [10.302, 6.363, 12.937], [7.929, 3.869, 6.426], [2.412, 6.055, 10.295], [1.51, 0.224, 10.591], [6.676, 9.743, 8.04], [6.801, 7.912, 6.297], [5.627, 1.62, 7.717], [6.175, 0.134, 5.641], [5.057, 6.96, 13.314], [0.434, 5.36, 7.04], [0.163, 8.031, 6.347], [10.277, 8.545, 9.537], [0.739, 9.296, 10.594], [7.464, 6.118, 13.713], [2.196, 10.075, 15.083], [0.928, 6.899, 7.253], [2.892, 5.455, 8.831], [7.207, 5.324, 6.315], [4.651, 0.106, 11.296], [10.17, 5.394, 11.673], [1.968, 3.135, 10.929], [3.14, 5.353, 11.606], [10.475, 3.842, 16.849], [1.52, 0.148, 21.632], [10.264, 8.253, 23.642], [1.414, 8.655, 18.346], [6.813, 8.222, 17.861], [3.267, 1.564, 22.115], [1.096, 7.584, 15.594], [6.316, 6.991, 15.99], [6.769, 0.194, 23.586], [7.12, 8.707, 13.448], [10.265, 6.813, 22.118], [8.287, 6.626, 17.7], [3.551, 4.316, 19.025], [8.408, 5.51, 19.396], [5.016, 7.927, 21.828], [3.11, 6.68, 19.833], [1.631, 10.41, 19.524], [2.047, 0.818, 17.78], [5.017, 9.4, 23.217], [8.528, 5.399, 21.632], [3.266, 0.195, 23.588], [8.513, 7.925, 21.83], [3.115, 2.568, 18.103], [3.17, 1.415, 19.959], [10.297, 9.833, 16.5], [6.763, 8.253, 23.645], [5.016, 2.679, 21.825], [6.768, 5.444, 23.587], [5.017, 4.15, 23.215], [1.519, 5.354, 19.381], [6.793, 3.131, 16.216], [10.269, 5.444, 23.592], [3.267, 5.445, 23.59], [3.267, 8.255, 23.642], [8.528, 0.147, 21.632], [1.519, 5.397, 21.633], [10.269, 0.193, 23.59], [10.218, 7.872, 17.274], [10.326, 0.812, 19.932], [8.517, 2.676, 21.83], [9.227, 7.433, 15.452], [10.239, 6.247, 20.015], [8.268, 1.143, 17.869], [1.516, 7.926, 21.831], [6.68, 9.426, 19.551], [3.475, 8.171, 18.164], [3.265, 6.815, 22.117], [6.764, 6.814, 22.118], [1.517, 9.4, 23.217], [0.671, 5.944, 17.663], [6.573, 4.292, 19.261], [8.114, 0.916, 14.681], [5.021, 0.152, 21.632], [10.268, 3.003, 23.639], [8.517, 9.399, 23.217], [6.765, 3.004, 23.641], [1.519, 2.676, 21.828], [1.519, 4.149, 23.217], [8.459, 0.026, 19.556], [3.269, 3.004, 23.641], [10.428, 1.954, 16.166], [5.034, 5.552, 19.558], [6.766, 1.566, 22.116], [2.528, 7.912, 13.51], [5.071, 6.921, 18.145], [8.52, 4.149, 23.216], [5.063, 0.196, 19.437], [6.837, 1.436, 19.98], [6.988, 2.691, 18.13], [10.268, 1.563, 22.115], [5.018, 5.4, 21.631], [1.216, 3.524, 18.534], [6.669, 2.144, 14.692], [8.867, 0.422, 16.282], [6.829, 6.689, 20.013], [5.544, 0.78, 14.893], [3.434, 9.406, 19.774], [2.795, 2.878, 16.137], [1.173, 0.566, 16.165], [8.895, 3.88, 18.235], [0.188, 6.177, 14.667], [3.71, 7.817, 12.154], [3.57, 7.963, 15.979], [2.913, 3.468, 13.47], [4.706, 6.681, 15.151], [5.055, 1.861, 18.133], [7.954, 6.189, 15.456], [4.956, 9.466, 17.778], [6.764, 9.911, 14.696], [9.268, 4.861, 15.581], [8.952, 8.863, 18.587], [3.924, 5.093, 15.362], [1.25, 4.674, 15.217]]}, "structure_after_r2SCAN": {"cell_angstrom": [10.5, 10.5, 29.0], "elements": "O O O O O Si Si O Si Si Si Si O O O O O O Si O O O Si O Si Si O Si Si O O O O O O Si O O O O Si O O O O Si Si Si O O O Si Si Si O O O O O O O Si O O O Si O O Si Si O O Hf O O O Hf Hf O O O O Hf O O Hf O O Hf O Hf O O O Hf O O O O O Hf Hf O O O O O O O Hf O O O O O O O Hf Hf Hf Hf O O O O O Hf O O Hf Hf O O Hf Hf O O Hf Hf O Hf Hf O O Ti Ga O O O O Ga O Ga Ga O O Ga O Ti O Ga O O O O", "tags": "000111011101001011000011101100111010001100010100101011000010011110001111122112112121112111222211122221122222211211121122211122222212112112111221111111111111111111111", "positions_angstrom": [[0.65, 7.372, 8.809], [7.923, 1.244, 9.037], [8.606, 9.774, 6.024], [7.337, 9.431, 16.246], [3.009, 0.36, 11.171], [7.941, 6.754, 10.166], [7.054, 9.508, 6.467], [6.716, 7.064, 11.189], [8.252, 2.794, 9.394], [6.612, 7.245, 12.796], [3.577, 5.791, 7.399], [2.735, 3.997, 14.833], [9.646, 9.429, 8.332], [1.666, 3.479, 5.472], [9.001, 7.965, 10.311], [0.365, 2.667, 7.57], [10.342, 3.851, 12.2], [0.841, 5.67, 10.551], [6.63, 6.561, 7.202], [2.725, 1.775, 7.094], [2.504, 6.864, 6.8], [7.392, 6.573, 8.647], [3.128, 3.766, 11.745], [0.524, 1.191, 11.492], [5.978, 2.776, 11.676], [6.426, 0.661, 8.775], [5.331, 0.307, 9.87], [0.373, 2.759, 11.123], [10.016, 9.482, 6.764], [9.395, 3.806, 5.7], [9.759, 2.869, 9.956], [8.756, 5.462, 10.738], [4.809, 9.256, 12.036], [0.58, 0.2, 6.581], [4.56, 3.333, 11.153], [1.262, 1.297, 7.584], [8.175, 3.65, 8.013], [7.003, 2.709, 5.773], [7.086, 3.087, 10.528], [2.956, 7.57, 10.443], [0.353, 3.848, 6.424], [1.536, 0.612, 9.012], [5.041, 6.431, 7.491], [5.578, 1.234, 12.108], [3.737, 4.37, 6.654], [2.248, 8.407, 14.804], [5.783, 1.675, 6.082], [3.136, 2.977, 6.088], [6.448, 3.312, 13.128], [4.432, 2.27, 5.355], [10.242, 6.387, 12.835], [7.929, 3.869, 6.426], [2.388, 6.08, 10.254], [1.5, 0.232, 10.586], [6.676, 9.743, 8.04], [6.801, 7.912, 6.297], [5.627, 1.62, 7.717], [6.175, 0.134, 5.641], [5.025, 6.926, 13.19], [0.434, 5.36, 7.04], [0.163, 8.031, 6.347], [10.279, 8.548, 9.534], [0.732, 9.304, 10.599], [7.426, 6.063, 13.572], [2.114, 10.002, 14.884], [0.928, 6.899, 7.253], [2.892, 5.455, 8.831], [7.207, 5.324, 6.315], [4.632, 0.147, 11.303], [10.148, 5.381, 11.602], [1.942, 3.146, 10.821], [3.121, 5.365, 11.557], [10.421, 3.751, 16.647], [1.422, 0.062, 21.417], [10.166, 8.168, 23.427], [1.322, 8.597, 18.171], [6.73, 8.15, 17.69], [3.169, 1.479, 21.9], [1.032, 7.531, 15.458], [6.252, 6.933, 15.834], [6.67, 0.109, 23.372], [7.103, 8.662, 13.362], [10.167, 6.728, 21.903], [8.214, 6.555, 17.517], [3.469, 4.251, 18.794], [8.323, 5.423, 19.181], [4.918, 7.842, 21.613], [3.029, 6.602, 19.646], [1.537, 10.346, 19.308], [1.95, 0.755, 17.566], [4.918, 9.315, 23.002], [8.429, 5.314, 21.418], [3.168, 0.11, 23.373], [8.415, 7.84, 21.616], [3.044, 2.492, 17.906], [3.071, 1.348, 19.749], [10.208, 9.778, 16.314], [6.664, 8.168, 23.43], [4.918, 2.593, 21.61], [6.67, 5.358, 23.372], [4.918, 4.065, 23.0], [1.443, 5.273, 19.173], [6.661, 3.055, 16.029], [10.171, 5.359, 23.377], [3.168, 5.36, 23.375], [3.169, 8.17, 23.428], [8.429, 0.062, 21.418], [1.421, 5.312, 21.418], [10.17, 0.108, 23.375], [10.135, 7.819, 17.106], [10.234, 0.753, 19.733], [8.419, 2.591, 21.615], [9.158, 7.39, 15.3], [10.147, 6.171, 19.805], [8.203, 1.092, 17.654], [1.418, 7.84, 21.616], [6.594, 9.373, 19.358], [3.387, 8.097, 17.976], [3.167, 6.73, 21.902], [6.666, 6.729, 21.903], [1.419, 9.315, 23.002], [0.618, 5.889, 17.477], [6.488, 4.223, 19.049], [7.944, 0.885, 14.503], [4.923, 0.066, 21.417], [10.17, 2.918, 23.424], [8.419, 9.314, 23.002], [6.667, 2.919, 23.426], [1.421, 2.591, 21.613], [1.421, 4.064, 23.002], [8.372, -0.028, 19.338], [3.171, 2.918, 23.427], [10.342, 1.885, 15.922], [4.949, 5.474, 19.345], [6.668, 1.481, 21.902], [2.466, 7.793, 13.367], [4.981, 6.857, 17.956], [8.422, 4.064, 23.002], [4.968, 0.118, 19.222], [6.753, 1.375, 19.77], [6.905, 2.62, 17.927], [10.17, 1.477, 21.9], [4.92, 5.315, 21.416], [1.134, 3.451, 18.336], [6.479, 2.074, 14.511], [8.779, 0.363, 16.056], [6.742, 6.616, 19.803], [5.371, 0.689, 14.796], [3.339, 9.343, 19.572], [2.721, 2.806, 15.952], [1.084, 0.5, 15.946], [8.814, 3.809, 18.017], [0.146, 6.118, 14.536], [3.705, 7.83, 12.058], [3.496, 7.9, 15.812], [2.938, 3.411, 13.327], [4.645, 6.623, 15.002], [4.972, 1.784, 17.941], [7.901, 6.138, 15.308], [4.867, 9.39, 17.586], [6.615, 9.856, 14.571], [9.238, 4.822, 15.415], [8.867, 8.795, 18.414], [3.892, 5.025, 15.241], [1.222, 4.62, 15.045]]}, "run_times": ["melt and quench of 2 cells with the learned potential PET-MAD, 64 runs (165 atoms): 2,139 to 5,651 s each on 4 vCPUs (AMD EPYC, Intel Xeon).", "r²SCAN relaxation, 128 runs (165 atoms): 107 to 778 s each on 16 vCPUs (AMD EPYC, Intel Xeon).", "HSE06 single point, 4 runs (165 atoms): 545 to 797 s each on 16 vCPUs (AMD EPYC)."]}